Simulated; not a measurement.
{"formula": "TbNi4Si", "space_group": "Cmmm", "property": "plasma frequency and Fermi velocity", "method": {"name": "r²SCAN", "program": "Our DFT code and BoltzTraP2 26.3.1", "known_error": "In our tests on 28 metals, its plasma frequencies missed the measured ones by 13% in the median and were mostly too high, most of all in the magnets Fe and FeSn, at 1.7 and 2.6 times the measured."}, "notes": ["BoltzTraP2 interpolated the bands from 1041 irreducible k-points. The sums over the Fermi surface are at 300 K, without spin–orbit coupling. The plasma frequency is Drude's, unscreened. All electrons are taken to have one mean free path λ, which isn't calculated. Correlations that make electrons heavier are left out.", "The remaining notes are on the crystal's structure and ground state.", "Tb is calculated as trivalent, with its 4f electrons held in the core, so their moment and levels are left out. Its PAW file is pslibrary's, regenerated with an added f projector that was set by agreement with VASP."], "structure": {"cell": {"a": 5.024, "b": 8.106, "c": 3.917}, "sites": [["Tb", "2a", 0, 0, 0], ["Ni", "4f", 0.25, 0.25, 0.5], ["Ni", "4i", 0, 0.3412, 0], ["Si", "2c", 0.5, 0, 0.5]], "relaxed_in": "r²SCAN", "starting_structure": "a calculated one from the Materials Project"}, "values": {"plasma_frequency_eV": 4.43, "rms_fermi_velocity_1e5_m_per_s": 4.14, "resistivity_times_mean_free_path_1e-16_ohm_m2": 11.2, "lowest_plasma_frequency_eV": 3.84, "highest_plasma_frequency_eV": 5.06, "resistivity_times_mean_free_path_along_best_axis_1e-16_ohm_m2": 9.57, "resistivity_times_mean_free_path_along_worst_axis_1e-16_ohm_m2": 15.1}, "ground_state": {"method": "r²SCAN", "program": "our DFT code", "energy_above_hull_meV_per_atom": 0, "magnetic_order_without_4f_moments": "none"}, "notes_on_the_results": {"notes": ["The plasma frequency is 5.06 eV along b, 4.29 along c and 3.84 along a, with a root mean square of 4.43. On their own k-mesh, these sums have 0.58 states per eV and atom at the Fermi level.", "The resistivity times λ is 9.57 × 10⁻¹⁶ Ω m² along b, 10.4 along c and 15.1 along a, with a harmonic mean of 11.2."]}, "run_times": {"this_property": ["Our DFT code, r²SCAN single point with band energies, 3 runs (6 atoms, 576 k-points): from 13 s (bands at 161 k-points) to 19 s (bands at 320 k-points) on 4 vCPUs (AMD EPYC), summing to 51 s.", "Our DFT code, r²SCAN single point with band energies, 2 runs (6 atoms, 576 k-points): 8 s (bands at 406 k-points) and 29 s (bands at 1,041 k-points) on 16 vCPUs (AMD EPYC).", "BoltzTraP2, band interpolation and Boltzmann transport, 3 runs (6 atoms, 6 bands): from 5 s (161 irreducible k-points) to 11 s (1,041 irreducible k-points) on 4 vCPUs (AMD EPYC), summing to 22 s.", "Together these used 15 vCPU-minutes."]}}